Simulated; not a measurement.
{"material": "LaAlO₃/BiGaO₃ on BiGaO₃(001)", "family": "junctions of perovskite oxides", "design": {"substrate": "BiGaO3", "face": "001", "first": "LaAlO3", "second": "BiGaO3"}, "junction": "LaAlO₃/BiGaO₃ on BiGaO₃(001)", "structure": "perovskite", "substrate": "BiGaO₃", "face": "(001)", "method": {"program": "dft", "version": "0.2.0 for most permittivities and relaxations of superlattices", "settings": "PAW at 520 eV. Each layer is relaxed in r²SCAN as a strained bulk crystal. Its band edges are those of a dielectric-dependent hybrid, which is PBE0 with its share of exact exchange set once to the inverse of the layer's electronic permittivity in r²SCAN. r²SCAN adds the shifts from a finer k-mesh and from spin–orbit coupling. The potentials at the atoms of an r²SCAN superlattice line up the two layers, whose middles are held while the interfaces relax, and the barriers are the mean of its two interfaces'."}, "check_against_measurements": {"summary": "The barrier for holes was compared with five measured junctions (Schafranek et al., 2011; Treske et al., 2015; Baniecki et al., 2017; Kim et al., 2019; Hoffmann et al., 2026), which are too few for a verdict. Two of the five are photoemission values that their authors think 0.3 and 0.4 eV too small, and two more junctions were left out since laboratories disagree. Its mean error was 0.58 eV in a value, more than the measured values' mean size of 0.34 eV, and 0.43 eV in a change between two junctions, which beats predicting no change (0.73 eV) only through one of the five. Two barriers calculated as 1.1 eV were measured as 0.16 and 0.30 eV, and one calculated as −0.54 eV as 0.15 eV. HSE06, which hadn't been chosen beforehand, did better on the same five, with 0.37 eV in a value and 0.16 eV in a change. The barrier for electrons did worse than predicting no change, with a mean error of 1.2 eV on six junctions, whose values were derived from valence offsets and gaps, or from tunnelling fits that their authors call underestimates (Kim et al., 2017 and 2019; Cho et al., 2021). Alloys and the gaps are unchecked.", "properties": {"barrier for holes": {"bar": "missed, with too few cases, an error in a change of 0.43 eV, against a bar of 0.35 and 0.73 for predicting no change, and an error in a value of 0.58 eV, against a bar of 0.17", "least_change_taken_as_resolved": "0.75 eV"}}, "failed": {"barrier for electrons": "an error in a change of 0.83 eV, against a bar of 0.13 and 0.27 for predicting no change"}}, "warnings": "An alloy is one small ordered cell, the interfaces are undoped, and the atoms don't vibrate. Whether a layer could be grown, or would relax its strain, separate or take another structure, is untested. Each bulk layer keeps a centre of inversion, so a ferroelectric is calculated unpolarised. The superlattice's free planes can polarise. In five junctions with a titanate, barring their moves in the plane changed the r²SCAN line-up by up to 0.05 eV. Relaxed in the DFT code's r²SCAN, eleven alloys' lattice constants lay from 0.1% below to 0.8% above the interpolated ones, so an alloy's strains can be out by that much. Two B cations in equal amounts are in rock-salt order, whose gap may be far from a random alloy's. The layers share an AO plane at one interface and a BO₂ plane at the other, and the barriers are the mean of the two. Those planes leave no charge even where the cations' valences differ, so any electron gas is left out.", "definitions": "The barrier for electrons is the second layer's conduction edge less the first's, and that for holes is the first's valence edge less the second's. Of the four methods, the last is the result, and the only one that the check against measurements speaks of. The substrate only sets the lattice in the plane. Strain is positive under tension, against a lattice that in an alloy is interpolated linearly between calculated ones.", "barriers_from_the_first_layer_into_the_second_eV": {"r²SCAN": {"electrons": -0.278, "holes": -0.396}, "HSE06": {"electrons": -0.323, "holes": -0.637}, "dielectric-dependent hybrid": {"electrons": -0.487, "holes": -0.951}, "that hybrid with spin–orbit coupling": {"electrons": -1.195, "holes": -0.918}}, "calculated_alignment": "straddling (type I)", "layers": [{"material": "LaAlO₃", "is_an_ordered_model_of_an_alloy": false, "strains_along_the_cell_vectors_in_the_plane_percent": [2.27, 2.27], "principal_strains_in_the_plane_percent": [2.27, 2.27], "strain_along_the_growth_percent": -1.79, "mean_bonds_A": {"Al–O": 1.924}, "mean_B_O_B_angles_degrees": {"in the plane": 170.2, "across the plane": 165.2}, "electronic_permittivity_r2scan": 4.38, "share_of_exact_exchange": 0.228, "orbitals_of_the_edges_r2scan": {"valence": {"O 2p": 0.944, "La 5p": 0.006, "La 5d": 0.045, "La 4f": 0.005}, "conduction": {"O 2s": 0.052, "O 2p": 0.029, "La 5d": 0.882, "La 4f": 0.034}}, "gap_eV": {"r²SCAN": 3.953, "HSE06": 4.853, "dielectric-dependent hybrid": 5.405, "that hybrid with spin–orbit coupling": 5.406}, "structure_before_relaxing_A": {"symbols": ["O", "O", "O", "O", "O", "O", "O", "O", "O", "O", "O", "O", "Al", "Al", "Al", "Al", "La", "La", "La", "La"], "cell": [[5.485, 0.0, 0.0], [0.0, 5.485, 0.0], [0.0, 0.0, 7.482333]], "positions": [[1.234125, 1.508375, -0.187069], [3.976625, 1.234125, 0.187069], [1.508375, 4.250875, -0.187069], [4.250875, 3.976625, 0.187069], [0.274235, 0.0, 1.870583], [2.468265, 2.7425, 1.870583], [1.234125, 1.508375, 3.928235], [3.976625, 1.234125, 3.554098], [1.508375, 4.250875, 3.928235], [4.250875, 3.976625, 3.554098], [-0.274235, 0.0, 5.61175], [3.016735, 2.7425, 5.61175], [0.0, 0.0, 0.0], [2.7425, 2.7425, 0.0], [0.0, 0.0, 3.741166], [2.7425, 2.7425, 3.741166], [2.7425, 0.0, 1.870583], [0.0, 2.7425, 1.870583], [2.7425, 0.0, 5.61175], [0.0, 2.7425, 5.61175]]}, "structure_after_relaxing_A": {"symbols": ["O", "O", "O", "O", "O", "O", "O", "O", "O", "O", "O", "O", "Al", "Al", "Al", "Al", "La", "La", "La", "La"], "cell": [[5.485, 0.0, 0.0], [0.0, 5.485, 0.0], [0.0, 0.0, 7.448134]], "positions": [[1.370996, 1.37157, 7.281342], [4.113496, 1.37093, 0.166792], [1.371504, 4.11407, 7.281342], [4.114004, 4.11343, 0.166792], [0.242154, 8.1e-05, 1.862033], [2.500346, 2.742581, 1.862033], [1.370996, 1.37157, 3.890859], [4.113496, 1.37093, 3.557275], [1.371504, 4.11407, 3.890859], [4.114004, 4.11343, 3.557275], [5.242846, -8.1e-05, 5.5861], [2.984654, 2.742419, 5.5861], [0.0, 0.0, 0.0], [2.7425, 2.7425, 0.0], [0.0, 0.0, 3.724067], [2.7425, 2.7425, 3.724067], [2.740178, -0.00021, 1.862033], [0.002322, 2.74229, 1.862033], [2.744822, 0.00021, 5.5861], [-0.002322, 2.74271, 5.5861]]}}, {"material": "BiGaO₃", "is_an_ordered_model_of_an_alloy": false, "strains_along_the_cell_vectors_in_the_plane_percent": [0.0, 0.0], "principal_strains_in_the_plane_percent": [0.0, 0.0], "strain_along_the_growth_percent": -0.16, "mean_bonds_A": {"Ga–O": 1.998}, "mean_B_O_B_angles_degrees": {"in the plane": 152.0, "across the plane": 151.9}, "electronic_permittivity_r2scan": 6.21, "share_of_exact_exchange": 0.161, "orbitals_of_the_edges_r2scan": {"valence": {"O 2p": 0.822, "Bi 6s": 0.164}, "conduction": {"O 2s": 0.124, "O 2p": 0.191, "Bi 6p": 0.683}}, "gap_eV": {"r²SCAN": 3.28, "HSE06": 3.892, "dielectric-dependent hybrid": 3.966, "that hybrid with spin–orbit coupling": 3.294}, "structure_before_relaxing_A": {"symbols": ["O", "O", "O", "O", "O", "O", "O", "O", "O", "O", "O", "O", "Ga", "Ga", "Ga", "Ga", "Bi", "Bi", "Bi", "Bi"], "cell": [[5.485, 0.0, 0.0], [0.0, 5.485, 0.0], [0.0, 0.0, 7.757]], "positions": [[1.234125, 1.508375, -0.193924], [3.976625, 1.234125, 0.193924], [1.508375, 4.250875, -0.193924], [4.250875, 3.976625, 0.193924], [0.274251, 0.0, 1.93925], [2.468249, 2.7425, 1.93925], [1.234125, 1.508375, 4.072424], [3.976625, 1.234125, 3.684576], [1.508375, 4.250875, 4.072424], [4.250875, 3.976625, 3.684576], [-0.274251, 0.0, 5.81775], [3.016751, 2.7425, 5.81775], [0.0, 0.0, 0.0], [2.7425, 2.7425, 0.0], [0.0, 0.0, 3.8785], [2.7425, 2.7425, 3.8785], [2.7425, 0.0, 1.93925], [0.0, 2.7425, 1.93925], [2.7425, 0.0, 5.81775], [0.0, 2.7425, 5.81775]]}, "structure_after_relaxing_A": {"symbols": ["O", "O", "O", "O", "O", "O", "O", "O", "O", "O", "O", "O", "Ga", "Ga", "Ga", "Ga", "Bi", "Bi", "Bi", "Bi"], "cell": [[5.485, 0.0, 0.0], [0.0, 5.485, 0.0], [0.0, 0.0, 7.744356]], "positions": [[1.114588, 1.609812, 7.412013], [3.857088, 1.132688, 0.332342], [1.627912, 4.352312, 7.412013], [4.370412, 3.875188, 0.332342], [0.471146, 0.115217, 1.936089], [2.271354, 2.857717, 1.936089], [1.114588, 1.609812, 4.20452], [3.857088, 1.132688, 3.539835], [1.627912, 4.352312, 4.20452], [4.370412, 3.875188, 3.539835], [5.013854, -0.115217, 5.808267], [3.213646, 2.627283, 5.808267], [0.0, -0.0, -0.0], [2.7425, 2.7425, -0.0], [-0.0, -0.0, 3.872178], [2.7425, 2.7425, 3.872178], [2.778599, -0.223536, 1.936089], [-0.036099, 2.518964, 1.936089], [2.706401, 0.223536, 5.808267], [0.036099, 2.966036, 5.808267]]}}], "superlattice": {"thicknesses_A": {"BiGaO₃": 21.3, "LaAlO₃": 24.2}, "atoms_held": [1, 3, 6, 8, 11, 14, 17, 20, 23, 26, 29, 31, 34, 36, 39, 42, 45, 48, 51, 53, 56, 59, 63, 66, 70, 73, 76, 79, 82, 85, 89, 92, 95, 98, 102, 105, 108, 111, 115, 118], "structure_before_relaxing_A": {"symbols": ["O", "O", "O", "O", "O", "O", "O", "O", "O", "O", "O", "O", "O", "O", "O", "O", "O", "O", "O", "O", "O", "O", "O", "O", "O", "O", "O", "O", "O", "O", "O", "O", "O", "Ga", "Ga", "Ga", "Ga", "Ga", "Ga", "Ga", "Ga", "Ga", "Ga", "Ga", "Bi", "Bi", "Bi", "Bi", "Bi", "Bi", "Bi", "Bi", "Bi", "Bi", "Bi", "O", "O", "O", "O", "O", "O", "O", "O", "O", "O", "O", "O", "O", "O", "O", "O", "O", "O", "O", "O", "O", "O", "O", "O", "O", "O", "O", "O", "O", "O", "O", "O", "O", "O", "O", "O", "O", "O", "O", "Al", "Al", "Al", "Al", "Al", "Al", "Al", "Al", "Al", "Al", "Al", "Al", "Al", "La", "La", "La", "La", "La", "La", "La", "La", "La", "La", "La", "La", "La"], "cell": [[5.485, 0.0, 0.0], [0.0, 5.485, 0.0], [0.0, 0.0, 45.503414]], "positions": [[1.114588, 1.609812, 45.171072], [1.114588, 1.609812, 7.412013], [1.114588, 1.609812, 15.156369], [3.857088, 1.132688, 8.076698], [3.857088, 1.132688, 15.821054], [1.627912, 4.352312, 45.171072], [1.627912, 4.352312, 7.412013], [1.627912, 4.352312, 15.156369], [4.370412, 3.875188, 8.076698], [4.370412, 3.875188, 15.821054], [0.471146, 0.115217, 1.936089], [0.471146, 0.115217, 9.680445], [0.471146, 0.115217, 17.424801], [2.271354, 2.857717, 1.936089], [2.271354, 2.857717, 9.680445], [2.271354, 2.857717, 17.424801], [1.114588, 1.609812, 4.20452], [1.114588, 1.609812, 11.948876], [1.114588, 1.609812, 19.693232], [3.857088, 1.132688, 3.539835], [3.857088, 1.132688, 11.284191], [3.857088, 1.132688, 19.028547], [1.627912, 4.352312, 4.20452], [1.627912, 4.352312, 11.948876], [1.627912, 4.352312, 19.693232], [4.370412, 3.875188, 3.539835], [4.370412, 3.875188, 11.284191], [4.370412, 3.875188, 19.028547], [5.013854, 5.369783, 5.808267], [5.013854, 5.369783, 13.552623], [3.213646, 2.627283, 5.808267], [3.213646, 2.627283, 13.552623], [3.213646, 2.627283, 21.296979], [0.0, 0.0, 0.0], [0.0, 0.0, 7.744356], [0.0, 0.0, 15.488712], [2.7425, 2.7425, 7.744356], [2.7425, 2.7425, 15.488712], [0.0, 0.0, 3.872178], [0.0, 0.0, 11.616534], [0.0, 0.0, 19.36089], [2.7425, 2.7425, 3.872178], [2.7425, 2.7425, 11.616534], [2.7425, 2.7425, 19.36089], [2.778599, 5.261464, 1.936089], [2.778599, 5.261464, 9.680445], [2.778599, 5.261464, 17.424801], [5.448901, 2.518964, 1.936089], [5.448901, 2.518964, 9.680445], [5.448901, 2.518964, 17.424801], [2.706401, 0.223536, 5.808267], [2.706401, 0.223536, 13.552623], [0.036099, 2.966036, 5.808267], [0.036099, 2.966036, 13.552623], [0.036099, 2.966036, 21.296979], [1.370996, 1.37157, 22.992221], [1.370996, 1.37157, 30.440355], [1.370996, 1.37157, 37.888489], [4.113496, 1.37093, 23.325805], [4.113496, 1.37093, 30.773939], [4.113496, 1.37093, 38.222073], [4.113496, 1.37093, 0.166792], [1.371504, 4.11407, 22.992221], [1.371504, 4.11407, 30.440355], [1.371504, 4.11407, 37.888489], [4.114004, 4.11343, 23.325805], [4.114004, 4.11343, 30.773939], [4.114004, 4.11343, 38.222073], [4.114004, 4.11343, 0.166792], [0.242154, 8.1e-05, 25.021046], [0.242154, 8.1e-05, 32.46918], [0.242154, 8.1e-05, 39.917314], [2.500346, 2.742581, 25.021046], [2.500346, 2.742581, 32.46918], [2.500346, 2.742581, 39.917314], [1.370996, 1.37157, 27.049872], [1.370996, 1.37157, 34.498006], [1.370996, 1.37157, 41.94614], [4.113496, 1.37093, 26.716288], [4.113496, 1.37093, 34.164422], [4.113496, 1.37093, 41.612556], [1.371504, 4.11407, 27.049872], [1.371504, 4.11407, 34.498006], [1.371504, 4.11407, 41.94614], [4.114004, 4.11343, 26.716288], [4.114004, 4.11343, 34.164422], [4.114004, 4.11343, 41.612556], [5.242846, 5.484919, 21.296979], [5.242846, 5.484919, 28.745113], [5.242846, 5.484919, 36.193247], [5.242846, 5.484919, 43.641381], [2.984654, 2.742419, 28.745113], [2.984654, 2.742419, 36.193247], [2.984654, 2.742419, 43.641381], [0.0, 0.0, 23.159013], [0.0, 0.0, 30.607147], [0.0, 0.0, 38.055281], [2.7425, 2.7425, 23.159013], [2.7425, 2.7425, 30.607147], [2.7425, 2.7425, 38.055281], [2.7425, 2.7425, 0.0], [0.0, 0.0, 26.88308], [0.0, 0.0, 34.331214], [0.0, 0.0, 41.779348], [2.7425, 2.7425, 26.88308], [2.7425, 2.7425, 34.331214], [2.7425, 2.7425, 41.779348], [2.740178, 5.48479, 25.021046], [2.740178, 5.48479, 32.46918], [2.740178, 5.48479, 39.917314], [0.002322, 2.74229, 25.021046], [0.002322, 2.74229, 32.46918], [0.002322, 2.74229, 39.917314], [2.744822, 0.00021, 21.296979], [2.744822, 0.00021, 28.745113], [2.744822, 0.00021, 36.193247], [2.744822, 0.00021, 43.641381], [5.482678, 2.74271, 28.745113], [5.482678, 2.74271, 36.193247], [5.482678, 2.74271, 43.641381]]}, "structure_after_relaxing_A": {"symbols": ["O", "O", "O", "O", "O", "O", "O", "O", "O", "O", "O", "O", "O", "O", "O", "O", "O", "O", "O", "O", "O", "O", "O", "O", "O", "O", "O", "O", "O", "O", "O", "O", "O", "Ga", "Ga", "Ga", "Ga", "Ga", "Ga", "Ga", "Ga", "Ga", "Ga", "Ga", "Bi", "Bi", "Bi", "Bi", "Bi", "Bi", "Bi", "Bi", "Bi", "Bi", "Bi", "O", "O", "O", "O", "O", "O", "O", "O", "O", "O", "O", "O", "O", "O", "O", "O", "O", "O", "O", "O", "O", "O", "O", "O", "O", "O", "O", "O", "O", "O", "O", "O", "O", "O", "O", "O", "O", "O", "O", "Al", "Al", "Al", "Al", "Al", "Al", "Al", "Al", "Al", "Al", "Al", "Al", "Al", "La", "La", "La", "La", "La", "La", "La", "La", "La", "La", "La", "La", "La"], "cell": [[5.485, 0.0, 0.0], [0.0, 5.485, 0.0], [0.0, 0.0, 45.503414]], "positions": [[1.241824, 1.541115, 45.30202], [1.114588, 1.609812, 7.412013], [1.10342, 1.619556, 15.160594], [3.857088, 1.132688, 8.076698], [3.839359, 1.117965, 15.807381], [1.551352, 4.231203, 45.299328], [1.627912, 4.352312, 7.412013], [1.63545, 4.363455, 15.171213], [4.370412, 3.875188, 8.076698], [4.366058, 3.87688, 15.825905], [0.430879, 0.124862, 1.972387], [0.471146, 0.115217, 9.680445], [0.458802, 0.129128, 17.404213], [2.323465, 2.859329, 1.934576], [2.271354, 2.857717, 9.680445], [2.288845, 2.844527, 17.411018], [1.106083, 1.625154, 4.189276], [1.114588, 1.609812, 11.948876], [1.106805, 1.612774, 19.627652], [3.87406, 1.139893, 3.551562], [3.857088, 1.132688, 11.284191], [3.850872, 1.101235, 19.06407], [1.638706, 4.366134, 4.180397], [1.627912, 4.352312, 11.948876], [1.594707, 4.327496, 19.624403], [4.349354, 3.88378, 3.54401], [4.370412, 3.875188, 11.284191], [4.383593, 3.842065, 19.127669], [5.016624, 5.371375, 5.814639], [5.013854, 5.369783, 13.552623], [3.21122, 2.6247, 5.812515], [3.213646, 2.627283, 13.552623], [3.105534, 2.705801, 21.289495], [0.020598, -0.038523, 0.051092], [0.0, 0.0, 7.744356], [-0.013727, -0.001218, 15.479157], [2.7425, 2.7425, 7.744356], [2.753978, 2.739678, 15.483618], [-0.010599, -0.011631, 3.884225], [0.0, 0.0, 11.616534], [0.013948, 0.005519, 19.349788], [2.748515, 2.729286, 3.864553], [2.7425, 2.7425, 11.616534], [2.719328, 2.713853, 19.360781], [2.772491, 5.201472, 1.94044], [2.778599, 5.261464, 9.680445], [2.761686, 5.249186, 17.40253], [5.453244, 2.465671, 1.933191], [5.448901, 2.518964, 9.680445], [5.485303, 2.499154, 17.453645], [2.71178, 0.216102, 5.801417], [2.706401, 0.223536, 13.552623], [0.030475, 2.952287, 5.806579], [0.036099, 2.966036, 13.552623], [-0.037234, 3.009332, 21.254254], [1.375053, 1.374123, 22.984529], [1.370996, 1.37157, 30.440355], [1.367406, 1.377331, 37.887945], [4.096383, 1.347052, 23.369731], [4.113496, 1.37093, 30.773939], [4.111302, 1.372096, 38.225436], [3.932843, 1.237599, 0.298969], [1.394124, 4.130453, 22.964314], [1.371504, 4.11407, 30.440355], [1.374613, 4.120003, 37.887106], [4.118185, 4.111198, 23.355478], [4.114004, 4.11343, 30.773939], [4.115913, 4.114847, 38.224995], [4.23429, 3.924799, 0.294682], [0.261161, -0.004599, 25.024104], [0.242154, 8.1e-05, 32.46918], [0.249747, 0.000615, 39.91809], [2.487204, 2.755779, 25.022839], [2.500346, 2.742581, 32.46918], [2.491207, 2.744884, 39.920649], [1.383503, 1.364951, 27.05492], [1.370996, 1.37157, 34.498006], [1.384759, 1.363291, 41.960657], [4.12545, 1.381497, 26.710447], [4.113496, 1.37093, 34.164422], [4.135054, 1.398287, 41.598272], [1.369109, 4.110343, 27.061869], [1.371504, 4.11407, 34.498006], [1.358102, 4.105269, 41.962972], [4.11294, 4.121114, 26.717681], [4.114004, 4.11343, 34.164422], [4.091355, 4.13788, 41.599953], [5.17904, 5.352979, 21.294185], [5.241382, 5.490055, 28.74623], [5.242846, 5.484919, 36.193247], [5.191982, 5.465698, 43.633013], [2.989244, 2.742059, 28.746205], [2.984654, 2.742419, 36.193247], [3.026708, 2.7133, 43.666031], [-0.006623, 0.040447, 23.176804], [0.0, 0.0, 30.607147], [0.001431, 0.002846, 38.05421], [2.750633, 2.749879, 23.167225], [2.7425, 2.7425, 30.607147], [2.740805, 2.745703, 38.056224], [2.714378, 2.711392, 0.044363], [0.005711, 0.001861, 26.886238], [0.0, 0.0, 34.331214], [-0.005251, 0.010304, 41.771701], [2.743449, 2.745075, 26.885131], [2.7425, 2.7425, 34.331214], [2.748395, 2.753958, 41.785967], [2.745269, 5.487768, 25.040923], [2.740178, 5.48479, 32.46918], [2.741523, 5.494247, 39.915788], [0.00296, 2.750262, 25.00238], [0.002322, 2.74229, 32.46918], [0.002054, 2.751618, 39.915344], [2.719688, 0.104854, 21.327466], [2.746592, -0.000761, 28.749638], [2.744822, 0.00021, 36.193247], [2.738431, 0.047676, 43.64475], [5.483989, 2.740817, 28.740732], [5.482678, 2.74271, 36.193247], [5.483028, 2.782362, 43.64272]]}}, "run_times": ["r²SCAN relaxation of a strained layer in the DFT code, 4 runs (20 atoms): 29 to 55 s each on 16 vCPUs (AMD EPYC, Intel Xeon).", "r²SCAN bands and permittivity of a strained layer in the DFT code, 2 runs (20 atoms): 72 to 90 s each on 16 vCPUs (Intel Xeon).", "r²SCAN, HSE06, dielectric-dependent hybrid and spin–orbit levels of a strained layer in the DFT code, 2 runs (20 atoms): 94 to 166 s each on 16 vCPUs (AMD EPYC, Intel Xeon).", "r²SCAN relaxation of the superlattice (120 atoms): 274 s on 16 vCPUs (Intel Xeon)."]}